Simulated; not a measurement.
{"formula": "K2PbCdI6", "space_group": "R3", "property": "orbital make-up of the electronic states", "method": {"name": "r²SCAN+rVV10, with Löwdin's projections of the states", "program": "our DFT code", "known_error": "In our tests on 61 crystals, our DFT code and VASP agreed within 0.05 eV on a centre and 1 point on a share nine times in ten, but another choice of orbitals often changes a share by 10 to 60% of itself, and typically moves a centre by 0.1 eV, or by 0.3 for an early metal's d and 0.7 for a metal's p."}, "notes": ["Our DFT code projects the states on free atoms' orbitals, made orthogonal by Löwdin's method, and our own script averages over energy, so counts and shares are approximate.", "A shell's centre is the mean energy of the middle 80% of its filled states, over all its element's atoms, and its marks are the means around their 10% and 90% points. Its count includes its share of the bonds, so a formally empty shell has one too.", "In our tests against measurement (in arXiv:1505.05245 and arXiv:2007.11150), r²SCAN put the d states of Zn and Cd 1.6 to 3.2 eV too high.", "Energies are from the valence-band top, and states are counted down to −17 eV. A shell may have gaps between its marks, so its centre is a mean and needn't be a level. Weight in a distant band can pull a mark far out, and the centre too.", "The shares of the highest filled and the lowest empty state are means over any states that are degenerate with them. Those within 0.3 eV can differ, since a flatter band nearby can outweigh that state.", "These states are calculated without spin–orbit coupling, which would split I 5p and Pb 6p.", "The remaining notes are on the crystal's structure and ground state.", "Without spin–orbit coupling, the gap in r²SCAN+rVV10 of a halide of Tl or Pb is typically about 10% too narrow.", "With spin–orbit coupling a gap in r²SCAN+rVV10 is usually too narrow, so it needn't be nearer the real one than the gap without."], "caution": "Some of these results are doubtful; see the notes after them.", "values": {"filled_shells": {"K 3p": {"electrons_per_atom": 6.0, "centre_eV": -12.88, "lower_mark_eV": -12.9, "upper_mark_eV": -12.8}, "Pb 6s": {"electrons_per_atom": 2.0, "centre_eV": -6.86, "lower_mark_eV": -9.0, "upper_mark_eV": -1.3}, "Pb 6p": {"electrons_per_atom": 1.6, "centre_eV": null, "lower_mark_eV": null, "upper_mark_eV": -1.2}, "Cd 4d": {"electrons_per_atom": 10.0, "centre_eV": -7.91, "lower_mark_eV": -8.0, "upper_mark_eV": -7.8}, "I 5p": {"electrons_per_atom": 5.5, "centre_eV": -1.26, "lower_mark_eV": -2.8, "upper_mark_eV": -0.4}}, "shares_within_0.3_eV_of_the_valence_band_top_percent": {"I 5p": 88, "Pb 6s": 10, "Cd 4d": 1, "the rest": 1}, "shares_within_0.3_eV_of_the_conduction_band_bottom_percent": {"Pb 6p": 31, "I 5p": 20, "the rest": 48}, "shares_of_the_highest_filled_state_percent": {"I 5p": 86, "Pb 6s": 12, "Cd 4d": 1, "the rest": 1}, "shares_of_the_lowest_empty_state_percent": {"Pb 6p": 34, "I 5p": 18, "the rest": 48}}, "structure": {"cell": {"a": 8.389, "c": 20.794}, "sites": [["K", "3a", 0, 0, 0], ["K", "3a", 0, 0, 0.4968], ["Pb", "3a", 0, 0, 0.213], ["Cd", "3a", 0, 0, 0.7122], ["I", "9b", 0.0081, 0.403, 0.4544], ["I", "9b", 0.0746, 0.7204, 0.2916]], "relaxed_in": "r²SCAN+rVV10", "starting_structure": "a calculated one from the Alexandria database"}, "ground_state": {"method": "r²SCAN+rVV10", "program": "our DFT code", "energy_above_hull_meV_per_atom": 49, "magnetic_order": "none"}, "notes_on_the_results": {"notes": ["Part of Pb 6p lies far down, among the s bands, which pull its lower mark down to −11.5 eV, and can pull its centre too, which comes out at −3.31 eV, so neither is given as a value.", "The highest energy at which K 3p holds most of the states is −12.81 eV, and the next band begins 0.70 eV above that.", "The rest of the states lies in shells that aren't named, such as most elements' outer s, or in no orbital, as between the atoms. At the conduction-band bottom it is so large that the named shells are a poor description. Most metals' empty p shells aren't projected on, so their neighbours' counts and shares take in part of that weight."]}, "run_times": {"this_property": ["Our DFT code, r²SCAN+rVV10 single point with density of states (10 atoms, 4×4×4 k-mesh, 8×8×8 k-mesh for the density of states): 74 s on 16 vCPUs (Intel Xeon)."]}}